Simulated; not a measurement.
{"formula": "MgCrO4", "space_group": "C2/m", "property": "orbital make-up of the electronic states", "method": {"name": "r²SCAN, with Löwdin's projections of the states", "program": "our DFT code", "known_error": "In our tests on 61 crystals, our DFT code and VASP agreed within 0.05 eV on a centre and 1 point on a share nine times in ten, but another choice of orbitals often changes a share by 10 to 60% of itself, and typically moves a centre by 0.1 eV, or by 0.3 for an early metal's d and 0.7 for a metal's p."}, "notes": ["Our DFT code projects the states on free atoms' orbitals, made orthogonal by Löwdin's method, and our own script averages over energy, so counts and shares are approximate.", "A shell's centre is the mean energy of the middle 80% of its filled states, over all its element's atoms, and its marks are the means around their 10% and 90% points. Its count includes its share of the bonds, so a formally empty shell has one too.", "What a shell has below the lowest energy that is counted, as in the 2s bands of N, O and F, is left out, so its count can be short.", "Energies are from the valence-band top, and states are counted down to −12 eV. A shell may have gaps between its marks, so its centre is a mean and needn't be a level. Weight in a distant band can pull a mark far out, and the centre too.", "The shares of the highest filled and the lowest empty state are means over any states that are degenerate with them. Those within 0.3 eV can differ, since a flatter band nearby can outweigh that state.", "The rest of the states lies in shells that aren't named, such as most elements' outer s, or in no orbital, as between the atoms. Most metals' empty p shells aren't projected on, so their neighbours' counts and shares take in part of that weight.", "The remaining notes are on the crystal's structure and ground state.", "A real form can lie above another if it is made at high pressure or temperature. DFT can also misrank two forms, as r²SCAN puts rutile above anatase, and hcp Co above bcc.", "In a chromate or an alkali metal's vanadate, the gap in r²SCAN can be too wide, as four were by 15 to 23% in our tests."], "structure": {"cell": {"a": 9.92, "b": 9.125, "c": 6.743, "beta": 103.89}, "sites": [["Mg", "4g", 0, 0.1806, 0], ["Mg", "4i", 0.2043, 0, 0.3641], ["Cr", "4h", 0, 0.2551, 0.5], ["Cr", "4i", 0.2754, 0, 0.9108], ["O", "4i", 0.143, 0, 0.0373], ["O", "4i", 0.2135, 0, 0.6667], ["O", "8j", 0.0441, 0.1556, 0.3167], ["O", "8j", 0.133, 0.3533, 0.6038], ["O", "8j", 0.136, 0.3524, 0.0233]], "relaxed_in": "r²SCAN", "starting_structure": "a calculated one from the Materials Project"}, "values": {"filled_shells": {"Cr 3d": {"electrons_per_atom": 3.9, "centre_eV": -3.87, "lower_mark_eV": -4.8, "upper_mark_eV": -2.7}, "O 2p": {"electrons_per_atom": 4.8, "centre_eV": -2.34, "lower_mark_eV": -4.4, "upper_mark_eV": -0.5}}, "shares_within_0.3_eV_of_the_valence_band_top_percent": {"O 2p": 98, "Cr 3d": 1, "the rest": 1}, "shares_within_0.3_eV_of_the_conduction_band_bottom_percent": {"Cr 3d": 55, "O 2p": 38, "the rest": 7}, "shares_of_the_highest_filled_state_percent": {"O 2p": 99, "the rest": 1}, "shares_of_the_lowest_empty_state_percent": {"Cr 3d": 54, "O 2p": 36, "the rest": 9}}, "ground_state": {"method": "r²SCAN", "program": "our DFT code", "energy_above_hull_meV_per_atom": 14, "magnetic_order": "none"}, "notes_on_the_results": {"notes": ["The remaining notes are on the crystal's structure and ground state.", "The crystal lies 14 meV per atom above another structure of this formula, one from the Materials Project in space group Cmcm."]}, "run_times": {"this_property": ["Our DFT code, r²SCAN single point with density of states (24 atoms, 4×4×4 k-mesh, 9×9×9 k-mesh for the density of states): 43 s on 16 vCPUs (AMD EPYC)."]}}